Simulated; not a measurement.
{"formula": "ZnGa2Te4", "space_group": "P-42m", "property": "relaxed structure and formation energy", "method": {"name": "r²SCAN+rVV10", "program": "dft"}, "notes": ["A learned potential took the relaxation's first steps, and DFT finished it. No distortion of lower symmetry was looked for, except any that an order of spins or orbitals brings, so the crystal may be unstable against one.", "The values with spin–orbit coupling rest on a further run, with no atom moved. All the others leave it out.", "The hull is built from a list of measured and predicted phases of these elements, in the same method. Most of those were relaxed by a learned potential and then loosely by DFT, which in a few left the potential's cell as it was.", "The formation energy is relative to hcp Zn, α-Ga and trigonal Te.", "Without spin–orbit coupling, a narrow gap in r²SCAN+rVV10 of a compound of Sb, Te, Hg or Tl can be too wide as well as too narrow.", "With spin–orbit coupling a gap in r²SCAN+rVV10 is usually too narrow, so it needn't be nearer the real one than the gap without."], "values": {"formation_energy_eV_per_atom": -0.439, "energy_above_hull_meV_per_atom": 7, "cohesive_energy_eV_per_atom": 2.98, "band_gap_eV": 1.01, "gap_is_direct": true, "least_direct_gap_eV": 1.01, "density_g_per_cm3": 5.67, "volume_Å3_per_atom": 29.93, "magnetic_order": "none", "formation_energy_with_spin_orbit_eV_per_atom": -0.431, "band_gap_with_spin_orbit_eV": 0.74, "least_direct_gap_with_spin_orbit_eV": 0.76, "dimensions_of_bonding": 3, "is_polar": false, "nearest_neighbours_Å": {"Ga–Te": 2.64, "Zn–Te": 2.64}, "neighbours": {"Zn": "4 Te at 2.64 Å [ZnTe₄ tetrahedron, angles 106 to 116°]", "Ga": "4 Te at 2.64 Å [GaTe₄ tetrahedron, angles 105 to 117°]", "Te": "1 Zn at 2.64 Å and 2 Ga at 2.64 Å"}, "lowest_mixture_of_other_formulas": [{"formula": "ZnGa6Te10", "space_group": "C2", "share_of_atoms": 0.809, "formation_energy_eV_per_atom": -0.405, "structure_is_by_analogy": true}, {"formula": "ZnTe", "space_group": "F-43m", "share_of_atoms": 0.191, "formation_energy_eV_per_atom": -0.534, "structure_is_from": "the Materials Project"}], "energy_above_that_mixture_meV_per_atom": -10}, "measured": ["Measured on ZnGa2Te4 (defect chalcopyrite, I-4): band gap 1.35 eV (298 K).", "Measured on ZnGa2Te4 (defect chalcopyrite, I-4): band gap 1.35 eV (298 K, structure assignment uncertain).", "Measured on ZnGa2Te4 (phase not stated): band gap 1.35 eV (298 K, structure uncertain).", "Measured on ZnGa2Te4 (defect chalcopyrite, I-4): band gap 1.35 eV (298 K, structure uncertain).", "Measured on ZnGa2Te4 (phase not stated): density 5.67 g/cm³ (structure assignment uncertain).", "Measured on ZnGa2Te4 (defect chalcopyrite or defect stannite): density 5.57 g/cm³ (298 K).", "Measured on ZnGa2Te4 (defect chalcopyrite, I-4): density 5.67 g/cm³ (structure uncertain)."], "structure": {"cell": {"a": 5.906, "c": 6.006}, "sites": [["Zn", "1a", 0, 0, 0], ["Ga", "2f", 0.5, 0, 0.5], ["Te", "4n", 0.2679, 0.2679, 0.2324]], "relaxed_in": "r²SCAN+rVV10", "before_relaxation": {"source": "a calculated one from the Alexandria database", "space_group": "P-42m", "cell": {"a": 6, "c": 6.092}, "sites": [["Zn", "1a", 0, 0, 0], ["Ga", "2f", 0.5, 0, 0.5], ["Te", "4n", 0.2683, 0.2683, 0.2318]]}}, "notes_on_the_results": {"notes": ["Through its 4 Te, Zn shares corners with 8 Ga. Through its 4 Te, Ga shares corners with 4 Zn and 4 Ga (Ga–Te–Ga 105°).", "The crystal lies 7 meV per atom above another structure of this formula, one from the Materials Project in space group I-4. That structure has a formation energy of −0.447 eV per atom and 30.1 Å³ per atom, and is listed with 7 atoms in its primitive cell. On its own mesh of k-points, that structure's gap is 1.4 eV in r²SCAN+rVV10. The Materials Project or the COD lists a sample in that space group.", "The relaxed crystal is itself among the listed phases, one built by analogy with a form of ZnGa₂S₄.", "No moments survive from a start with parallel spins.", "The band gap is direct, at Γ."], "on_the_method": {"known_error": "On compounds with a large volume per atom in our tests, it missed measured formation enthalpies by 0.06 eV per atom and volumes by 1.7% on average. Its competing phases and elements may have used any of our builds. Put on one zero, their energies agreed within 0.13 meV per atom in nine of ten, but about one magnetic run in fifty ended in another state."}}, "run_times": {"relaxation_and_ground_state": ["The learned potential PET-MAD, first guess at the structure, which DFT may not use (7 atoms): 14 s on 4 vCPUs (Intel Xeon).", "r²SCAN+rVV10 single point, 3 runs (7 atoms): from 7 s (36 k-points) to 16 s (192 k-points) on 4 vCPUs (AMD EPYC), summing to 34 s.", "r²SCAN+rVV10 relaxation (7 atoms, 48 k-points, 6 steps): 10 s on 4 vCPUs (AMD EPYC).", "r²SCAN+rVV10 single point with band energies, 5 runs (7 atoms, 48 k-points): from 7 s (bands at 7 k-points) to 15 s (bands at 54 k-points) on 4 vCPUs (AMD EPYC), summing to 47 s.", "r²SCAN+rVV10+SOC single point with band energies, 2 runs (7 atoms, 36 k-points): 8 s (bands at 12 k-points) and 14 s (with a search for the band edges over many further k-points) on 16 vCPUs (AMD EPYC).", "Together these used 13 vCPU-minutes."]}}